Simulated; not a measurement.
{"formula": "SmPO4", "space_group": "P2_1/c", "property": "the electronic and static permittivities, Born charges and optical vibrations at Γ", "method": {"name": "the dielectric response, starting from the crystal as relaxed in PBE", "program": "our DFT code", "run_in": "PBE", "as_run": ["Our DFT code calculated the response to a field and the vibrations at Γ by perturbation theory in PBE, for the relaxed crystal."], "by_quantity": ["birefringence: PBE, of the electrons alone, at long wavelengths; in size", "refractive index: PBE, of the electrons alone, at long wavelengths"], "in_general": "Perturbation theory gives the electronic permittivity and, except in most magnets, the Born charges. Where it can't take the ground state's functional, another stands in. Harmonic vibrations give the ions' part. Against measurements, r²SCAN's electronic permittivity was typically 5% off (HSE06's 2%), at worst 31% high or 66% low, and the top frequency 3%. Across 120 crystals, r²SCAN's static permittivity was typically 4% off below 20, and 21% above. Our DFT code gives the electrons' response and force constants. A repeat uses VASP. Our own scripts take slopes where runs give only forces or Berry phases, impose symmetry and sum rules, find the modes, and apply Gonze and Lee's formulas.", "caveats": ["Our PAW files hold the 4f electrons of Sm in the core, as those of a trivalent ion, so its 4f moments and levels are left out unless a method treats that shell by name."]}, "notes": ["Our DFT code calculated the response to a field and the vibrations at Γ by perturbation theory in PBE, for the relaxed crystal."], "structure": {"cell": {"a": 6.399, "b": 6.969, "c": 8.116, "beta": 125.72}, "sites": [["Sm", "4e", 0.1892, 0.155, 0.2847], ["P", "4e", 0.3088, 0.6602, 0.1978], ["O", "4e", 0.1176, 0.6667, 0.6173], ["O", "4e", 0.184, 0.5027, 0.2495], ["O", "4e", 0.3422, 0.5998, 0.03], ["O", "4e", 0.4121, 0.2091, 0.1225]], "relaxed_in": "PBE", "starting_structure": "a measured one from the Crystallography Open Database"}, "values": {"electronic_permittivity": 3.49, "static_permittivity": 12.4, "refractive_index": 1.869, "birefringence": 0.08, "lowest_optical_vibration_at_Γ_in_cm⁻¹": 82, "highest_vibration_at_Γ_without_the_longitudinal_shift_in_cm⁻¹": 1055, "highest_vibration_at_Γ_with_the_longitudinal_shift_in_cm⁻¹": 1130}, "notes_on_the_results": {"notes": ["Electronic permittivity ε∞, with the ions held: 3.40 along b, and from 3.39 to 3.69 in the plane of a and c, with a mean of 3.49. Well below the gap and above the vibrations, the mean gives a refractive index of 1.869, and the birefringence is 0.080.", "Born charges in e, as means over directions: Sm +4.10, P +3.55 (principal values +3.18, +3.34 and +4.13), O1 −1.93 (principal values −2.59, −1.73 and −1.49), O2 −1.92 (principal values −2.83, −1.90 and −1.03), O3 −1.92 (principal values −2.75, −1.83 and −1.19), O4 −1.87 (principal values −2.66, −1.93 and −1.02).", "Static permittivity, with the ions free and the cell held: 11.1 along b, and from 11.5 to 14.8 in the plane of a and c, with a mean of 12.4. Of the 8.95 that the ions add to the mean, 1.38 comes from the vibration at 157 cm⁻¹ (kinetic energy 57% O, 32% Sm and 11% P), 1.36 from that at 194 cm⁻¹ (64% O and 31% Sm) and 1.33 from that at 171 cm⁻¹ (65% O, 25% Sm and 10% P). The lowest vibration that adds 0.1 or more is at 88 cm⁻¹ (86% Sm and 11% O), and adds 0.15. The polar vibrations' mean frequency, weighted by what each adds and taken over inverse squares, is 165 cm⁻¹.", "Optical vibrations at Γ, without the longitudinal shift, run from 82 to 1055 cm⁻¹, and number 69. The lowest one's kinetic energy is 88% Sm, and the highest one's 58% O and 42% P. With the field that a long polar wave brings, the highest frequency in any direction is 1130 cm⁻¹."]}, "run_times": {"this_calculation": ["Our DFT code, PBE DFPT Γ-point phonons, permittivity and Born charges with their ground state (24 atoms, 36 k-points): 2.8 min on 16 vCPUs (AMD EPYC)."]}}